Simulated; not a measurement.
{"formula": "Rb2BaP2O7", "space_group": "R32", "property": "orbital make-up of the electronic states", "method": {"name": "r²SCAN, with Löwdin's projections of the states", "program": "our DFT code", "known_error": "In our tests on 61 crystals, our DFT code and VASP agreed within 0.05 eV on a centre and 1 point on a share nine times in ten, but another choice of orbitals often changes a share by 10 to 60% of itself, and typically moves a centre by 0.1 eV, or by 0.3 for an early metal's d and 0.7 for a metal's p."}, "notes": ["Our DFT code projects the states on free atoms' orbitals, made orthogonal by Löwdin's method, and our own script averages over energy, so counts and shares are approximate.", "A shell's centre is the mean energy of the middle 80% of its filled states, over all its element's atoms, and its marks are the means around their 10% and 90% points. Its count includes its share of the bonds, so a formally empty shell has one too.", "What a shell has below the lowest energy that is counted, as in the 2s bands of N, O and F, is left out, so its count can be short.", "Energies are from the valence-band top, and states are counted down to −12 eV, or −17 for Rb 4p and Ba 5p. A shell may have gaps between its marks, so its centre is a mean and needn't be a level. Weight in a distant band can pull a mark far out, and the centre too.", "The shares of the highest filled and the lowest empty state are means over any states that are degenerate with them. Those within 0.3 eV can differ, since a flatter band nearby can outweigh that state.", "The empty d shell of Ba is projected on for the shares, and not for the counts.", "The d shell of Ba is wide enough to take in part of the neighbours' states, so its weight in the filled states can be too high.", "These states are calculated without spin–orbit coupling, which would split Ba 5p and Rb 4p.", "The remaining notes are on the crystal's structure and ground state.", "The gap in r²SCAN is typically 20 to 30% too narrow, by our tests."], "caution": "Some of these results are doubtful; see the notes after them.", "structure": {"cell": {"a": 5.898, "c": 22.553}, "sites": [["Rb", "6c", 0, 0, 0.2016], ["Ba", "3a", 0, 0, 0], ["P", "6c", 0, 0, 0.4287], ["O", "3b", 0, 0, 0.5], ["O", "18f", 0.0498, 0.4786, 0.2544]], "relaxed_in": "r²SCAN", "starting_structure": "a calculated one from the Alexandria database"}, "values": {"filled_shells": {"Rb 4p": {"electrons_per_atom": 6.0, "centre_eV": -9.42, "lower_mark_eV": -9.6, "upper_mark_eV": -9.2}, "Ba 5p": {"electrons_per_atom": 5.9, "centre_eV": -9.99, "lower_mark_eV": -10.4, "upper_mark_eV": -7.9}, "P 3p": {"electrons_per_atom": 1.1, "centre_eV": -4.72, "lower_mark_eV": -9.6, "upper_mark_eV": -2.2}, "O 2p": {"electrons_per_atom": 5.1, "centre_eV": -2.3, "lower_mark_eV": -6.0, "upper_mark_eV": -0.2}}, "shares_within_0.3_eV_of_the_valence_band_top_percent": {"O 2p": 97, "Ba 5d": 1, "the rest": 2}, "shares_within_0.3_eV_of_the_conduction_band_bottom_percent": {"Ba 5d": 6, "O 2p": 2, "the rest": 92}, "shares_of_the_highest_filled_state_percent": {"O 2p": 99, "the rest": 1}, "shares_of_the_lowest_empty_state_percent": {"Ba 5d": 5, "O 2p": 1, "the rest": 94}}, "ground_state": {"method": "r²SCAN", "program": "our DFT code", "energy_above_hull_meV_per_atom": 54, "magnetic_order": "none"}, "notes_on_the_results": {"notes": ["The highest energy at which Rb 4p holds most of the states is −9.17 eV, and the next band begins 2.85 eV above that. The highest energy at which Ba 5p holds most of the states is −9.87 eV, with no empty range between that and the next filled states.", "The rest of the states lies in shells that aren't named, such as most elements' outer s, or in no orbital, as between the atoms. At the conduction-band bottom it is so large that the named shells are a poor description. Most metals' empty p shells aren't projected on, so their neighbours' counts and shares take in part of that weight."]}, "run_times": {"this_property": ["Our DFT code, r²SCAN single point with density of states, 2 runs (12 atoms, 5×5×5 k-mesh, 11×11×11 k-mesh for the density of states): 24 to 43 s each on 16 vCPUs.", "Of these, the runs added for the analysis of the shells (methods run: r²SCAN) used 6.4 vCPU-minutes.", "Of these, the runs added for the analysis of the band edges (methods run: r²SCAN) used 11 vCPU-minutes.", "A calculation may also rest on runs that weren't added for it."]}}